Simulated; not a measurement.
{"formula": "Ba2(BO3)Br", "space_group": "P-3m1", "property": "large polarons", "method": {"name": "r²SCAN, by Fröhlich's model and Feynman's solution of it, from the band masses, the Born charges and the vibrations at Γ", "program": "dft", "known_error": "In our tests on six simple semiconductors and halides, the electrons' coupling lay within 20% of the value that follows from measurements in five (listed by Devreese, arXiv:cond-mat/0004497) and was half of it in CuCl (whose measured phonon we took from memory), and holes, edges of d or f bands and compounds of Pb, Bi or Po weren't tested."}, "notes": ["Spin–orbit coupling is left out. Where an edge is made of the levels of Br, other than s levels, it can change that carrier's mass severalfold, and the other values change with the mass.", "Masses are in electron masses, at the polar phonons' energy from each band edge, and α is the Fröhlich coupling. The model leaves out short-range forces, which can trap a carrier whatever its α.", "The remaining notes are on the crystal's structure and ground state.", "The gap in r²SCAN is typically 20 to 30% too narrow, by our tests."], "values": {"electron_frohlich_coupling": 3.01, "electron_polaron_binding_meV": 120, "electron_polaron_mass_m_e": 0.98, "hole_frohlich_coupling": 6.68, "hole_polaron_binding_meV": null, "hole_polaron_mass_m_e": null, "mean_longitudinal_polar_phonon_meV": 39}, "structure": {"cell": {"a": 5.527, "c": 11.089}, "sites": [["Ba", "2d", "1/3", "2/3", 0.0733], ["Ba", "2d", "1/3", "2/3", 0.7019], ["B", "2c", 0, 0, 0.1322], ["O", "6i", 0.1449, 0.8551, 0.8681], ["Br", "2d", "1/3", "2/3", 0.3874]], "relaxed_in": "r²SCAN", "starting_structure": "a calculated one from the Open Quantum Materials Database"}, "ground_state": {"method": "r²SCAN", "program": "dft", "energy_above_hull_meV_per_atom": 0, "magnetic_order": "none"}, "notes_on_the_results": {"notes": ["ε∞ is 3.08 and ε₀ is 8.79, and 1/ε∞ − 1/ε₀, as a mean over directions, is 0.211. The longitudinal polar modes that screen most lie between 23 and 155 meV. One mean stands for them only roughly.", "Electrons, at Γ: the conductivity mass is 0.52, and α uses ⟨√m⟩² = 0.52. Summed over the polar modes, α is 3.01, and with a mean phonon of 38 meV the length √(ħ/2mω) is 13.8 Å. The polaron is bound by 120 meV, and its mass is 0.98.", "Holes, at A: the conductivity mass is 1.9, and α uses ⟨√m⟩² = 2.5. Summed over the polar modes, α is 6.68, and with a mean phonon of 37 meV the length √(ħ/2mω) is 6.4 Å. The polaron is bound by 281 meV, and its mass is 170. With the band's anisotropy, the coupling is taken to add to the polaron's mass as α = 9.60 would in a round band. By direction and band, the masses run from about 1.2 to 29 or more, so one mass stands for them only roughly. The polaron's binding and mass count as no value, since so strongly coupled a carrier may well trap itself and hop, which a large polaron's model doesn't describe."]}, "run_times": {"this_property": ["r²SCAN DFPT Γ-point phonons, permittivity and Born charges with their ground state (14 atoms, 36 k-points, further k-points of its own for the field's response): 22 s on 16 vCPUs (AMD EPYC).", "r²SCAN single point with band energies, 2 runs (14 atoms, 36 k-points, bands at 56 k-points): 7 to 9 s each on 16 vCPUs (AMD EPYC).", "Together these used 10 vCPU-minutes."]}}